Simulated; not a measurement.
{"formula": "Pd6Sb2As", "space_group": "P-62m", "property": "Mössbauer parameters", "of": {"nucleus": "121Sb"}, "method": {"name": "r²SCAN", "program": "dft", "known_error": "In our tests its isomer shifts missed 16 measured ones by 0.5 mm/s on average, and its quadrupole couplings missed 83 measured ones of various elements, three of them Sb's, by 10% in the median."}, "notes": ["The parameters are for atoms at rest. Velocities are for the γ ray of 37.13 keV. The coupling is eQVzz, for the ground level's tabulated quadrupole moment Q of −543 mb (Stone, IAEA, INDC(NDS)-0833, 2021).", "The isomer shift is against InSb, from the density at the nucleus by a straight line that is fitted to the measured shifts of 16 sites. In our tests that line put InSb itself at +0.47 mm/s, and not at zero. How well it ranks similar crystals hasn't been tested.", "Spin–orbit coupling is left out, which can move the gradients at and beside Sb. In our tests it moved some heavy elements' by next to nothing, and Bi's in Bi₂Se₃ by over half."], "values": {"sites": {"Sb": {"isomer_shift_mm_per_s": 0.6, "quadrupole_coupling_mm_per_s": -7.16, "Vzz_1e21_V_per_m2": 16.3, "asymmetry": 0, "Vzz_axis": "along c"}}}, "structure": {"cell": {"a": 7.297, "c": 3.256}, "sites": [["Pd", "3f", 0.2767, 0, 0], ["Pd", "3g", 0.6262, 0, 0.5], ["Sb", "2c", "1/3", "2/3", 0], ["As", "1b", 0, 0, 0.5]], "relaxed_in": "r²SCAN", "starting_structure": "a calculated one from the Alexandria database"}, "ground_state": {"method": "r²SCAN", "program": "dft", "energy_above_hull_meV_per_atom": 46, "magnetic_order": "none"}, "notes_on_the_results": {"notes": ["By Löwdin's projections, Sb's valence shell holds 1.60 s and 3.33 p electrons, of which the p orbital along the axis of Vzz holds 1.00 electrons, and the two across it 1.17 each on average. These counts move charge from anions to cations, so they compare only between sites with like neighbours, and to about 0.03 electron. In our tests an imbalance of under 0.2 electron followed the gradient poorly. In a few test crystals an s electron was worth about −19 mm/s of shift, and a p electron +1."]}, "run_times": {"this_property": ["r²SCAN single point with electric field gradients (9 atoms, 3,025 k-points): 21 s on 16 vCPUs (AMD EPYC).", "r²SCAN single point with electric field gradients (9 atoms, 1,620 k-points): 43 s on 4 vCPUs (AMD EPYC).", "r²SCAN single point (9 atoms, 735 k-points): 38 s on 4 vCPUs (AMD EPYC).", "Together these used 11 vCPU-minutes."]}}